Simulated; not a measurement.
{"formula": "C26H40FeN2O2", "space_group": "P-1", "property": "orbital make-up of the electronic states", "method": {"name": "r²SCAN+rVV10, with Löwdin's projections of the states", "program": "our DFT code", "known_error": "In our tests on 61 crystals, our DFT code and VASP agreed within 0.05 eV on a centre and 1 point on a share nine times in ten, but another choice of orbitals often changes a share by 10 to 60% of itself, and typically moves a centre by 0.1 eV, or by 0.3 for an early metal's d and 0.7 for a metal's p."}, "notes": ["Our DFT code projects the states on free atoms' orbitals, made orthogonal by Löwdin's method, and our own script averages over energy, so counts and shares are approximate.", "A shell's centre is the mean energy of the middle 80% of its filled states, over all its element's atoms, and its marks are the means around their 10% and 90% points. Its count includes its share of the bonds, so a formally empty shell has one too.", "What a shell has below the lowest energy that is counted, as in the 2s bands of N, O and F, is left out, so its count can be short.", "Energies are from the valence-band top, and states are counted down to −12 eV. A shell may have gaps between its marks, so its centre is a mean and needn't be a level. Weight in a distant band can pull a mark far out, and the centre too.", "The shares of the highest filled and the lowest empty state are means over any states that are degenerate with them. Those within 0.3 eV can differ, since a flatter band nearby can outweigh that state.", "The rest of the states lies in shells that aren't named, such as most elements' outer s, or in no orbital, as between the atoms. Most metals' empty p shells aren't projected on, so their neighbours' counts and shares take in part of that weight.", "The remaining notes are on the crystal's structure and ground state.", "In a crystal of molecules, the gap in r²SCAN+rVV10 was typically 35 to 45% narrower than by G₀W₀ in our tests."], "values": {"filled_shells": {"N 2p": {"electrons_per_atom": 3.0, "centre_eV": -5.05, "lower_mark_eV": -8.8, "upper_mark_eV": -1.2}, "H 1s": {"electrons_per_atom": 0.7, "centre_eV": -6.04, "lower_mark_eV": -9.9, "upper_mark_eV": -3.6}, "Fe 3d": {"electrons_per_atom": 6.7, "centre_eV": -0.61, "lower_mark_eV": -3.6, "upper_mark_eV": 0.0}, "C 2p": {"electrons_per_atom": 2.9, "centre_eV": -5.6, "lower_mark_eV": -9.1, "upper_mark_eV": -2.7}, "O 2p": {"electrons_per_atom": 4.7, "centre_eV": -3.51, "lower_mark_eV": -7.3, "upper_mark_eV": -1.3}}, "shares_within_0.3_eV_of_the_valence_band_top_percent": {"Fe 3d": 81, "C 2p": 17, "the rest": 1}, "shares_within_0.3_eV_of_the_conduction_band_bottom_percent": {"Fe 3d": 54, "C 2p": 39, "H 1s": 2, "the rest": 4}, "shares_of_the_highest_filled_state_percent": {"Fe 3d": 82, "C 2p": 16, "the rest": 1}, "shares_of_the_lowest_empty_state_percent": {"Fe 3d": 51, "C 2p": 38, "H 1s": 3, "O 2p": 2, "N 2p": 1, "the rest": 5}}, "structure": {"cell": {"a": 5.89, "b": 7.845, "c": 12.188, "alpha": 100.1, "beta": 93.34, "gamma": 94.69}, "sites": [["N", "2i", 0.3978, 0.1942, 0.5697], ["H", "2i", 0.0529, 0.597, 0.7202], ["H", "2i", 0.0729, 0.5705, 0.8617], ["H", "2i", 0.0477, 0.2196, 0.5331], ["H", "2i", 0.1126, 0.575, 0.2381], ["H", "2i", 0.1088, 0.0461, 0.6032], ["H", "2i", 0.1428, 0.2634, 0.6761], ["H", "2i", 0.2302, 0.213, 0.8722], ["H", "2i", 0.2114, 0.8677, 0.8054], ["H", "2i", 0.1745, 0.178, 0.3693], ["H", "2i", 0.184, 0.709, 0.0593], ["H", "2i", 0.2025, 0.3967, 0.4346], ["H", "2i", 0.2655, 0.4015, 0.0249], ["H", "2i", 0.277, 0.8574, 0.3769], ["H", "2i", 0.4557, 0.0079, 0.085], ["H", "2i", 0.4657, 0.5197, 0.1304], ["H", "2i", 0.4355, 0.753, 0.2692], ["H", "2i", 0.4874, 0.4748, 0.3139], ["H", "2i", 0.4553, 0.7405, 0.7281], ["H", "2i", 0.5071, 0.3042, 0.0691], ["H", "2i", 0.5081, 0.9751, 0.3258], ["Fe", "1a", 0, 0, 0], ["C", "2i", 0.0447, 0.4393, 0.2125], ["C", "2i", 0.0818, 0.1223, 0.8716], ["C", "2i", 0.0722, 0.9389, 0.8363], ["C", "2i", 0.1366, 0.837, 0.0925], ["C", "2i", 0.1513, 0.1365, 0.1502], ["C", "2i", 0.161, 0.1804, 0.5956], ["C", "2i", 0.2411, 0.3256, 0.1873], ["C", "2i", 0.2799, -0.0038, 0.1058], ["C", "2i", 0.2984, 0.2922, 0.3943], ["C", "2i", 0.3778, 0.391, 0.0973], ["C", "2i", 0.4064, 0.3414, 0.2926], ["C", "2i", 0.4458, 0.8502, 0.3462], ["C", "2i", 0.4765, 0.253, 0.4795], ["O", "2i", 0.3172, 0.7294, 0.5341]], "relaxed_in": "r²SCAN+rVV10", "starting_structure": "a measured one from the Crystallography Open Database"}, "ground_state": {"method": "r²SCAN+rVV10", "program": "our DFT code", "energy_above_hull_meV_per_atom": 119, "magnetic_order": "none"}, "notes_on_the_results": {"notes": ["The remaining notes are on the crystal's structure and ground state.", "Its volume ends 7% smaller than in the measured structure from which it began. The calculation leaves out thermal and zero-point expansion."]}, "run_times": {"this_property": ["Our DFT code, r²SCAN+rVV10 single point with density of states (71 atoms, 60 k-points, 400-point k-mesh for the density of states): 2.7 min on 16 vCPUs (AMD EPYC)."]}}